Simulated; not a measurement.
{"formula": "NiAuS2", "space_group": "P6_3/mmc", "property": "magnetocrystalline anisotropy and orbital moments", "method": {"name": "r²SCAN with spin–orbit coupling, in the projected form, by second variation, summed by tetrahedra", "program": "dft", "known_error": "On 20 ferromagnetic metals in our tests, given their measured structures and orders, it had the measured easy direction for 16 and the anisotropy constant within a factor of two for 10, but another order can reverse its sign. r²SCAN has no unique form for spins that can tilt. On 60 random magnets with small cells, in the DFT code but with smearing, older PAW data and coarser k-meshes, the spin–orbit part in its multicollinear form, which we trust less, differed from the projected form's by a median of 21%, and had the other sign for 6. In the projected form, second variation came within 10% of self-consistent runs for 56 of the 58 of those that had both."}, "notes": ["With so heavy an element, second variation can be a third off a self-consistent result.", "The anisotropy is for 0 K, and includes the dipolar energy. We haven't tested the orbital moments against measurements.", "The remaining notes are on the crystal's structure and ground state.", "Without a U, r²SCAN can turn an insulating sulfide or selenide with moments into a metal, as r²SCAN did GaV₄S₈ in our tests, though most such metals had no gap in HSE06 either.", "r²SCAN can give a metal moments that are too large, or that the real one lacks, and can choose the wrong order."], "caution": "The crystal's structure or ground state is in some doubt; see the notes after the results.", "values": {"anisotropy_constant_MJ_per_m3": -0.57, "anisotropy_energy_meV_per_magnetic_atom": -0.25, "easy_plane_at_right_angles_to": "c", "direction_is_clear_of_the_k_point_error": true, "orbital_moments_μB": {"spins along c": {"Ni": 0.041, "S": -0.005}, "spins along a": {"Ni": 0.04, "S": 0.002}}}, "structure": {"cell": {"a": 3.407, "c": 13.977}, "sites": [["Ni", "2a", 0, 0, 0], ["Au", "2c", "1/3", "2/3", 0.25], ["S", "4f", "1/3", "2/3", 0.0856]], "relaxed_in": "r²SCAN", "starting_structure": "a calculated one from the Alexandria database"}, "ground_state": {"method": "r²SCAN", "program": "dft", "energy_above_hull_meV_per_atom": 0, "magnetic_order": "antiferromagnetic"}, "notes_on_the_results": {"notes": ["In the calculated order, spins are parallel out to 6.81 Å, and opposed in all of the Ni–Ni pairs at 6.99 Å and in all at 7.78 Å. The real crystal's pattern can be another.", "Spin–orbit coupling is added to the collinear state by second variation. In r²SCAN the spin moments within atomic spheres are Ni ±0.80 μB.", "The spins lie in the plane at right angles to c. Along c they cost 0.249 meV per magnetic atom more, so K = −0.57 MJ/m³, to within about 0.05 from the k-points and how they are summed.", "In meV per magnetic atom, the energy along a less that along c is made of −0.222 from spin–orbit coupling in second variation with smearing, −0.020 from removing the smearing and −0.008 from the dipolar fields between the atoms (without a sample's shape). Half the change in each element's spin–orbit energy is Ni −0.101, Au −0.212, S +0.077. That splits what two elements cause together equally between them, and would add up to the first part if second order were exact.", "Orbital moments are means over a site's atoms, projected on orthogonalised (Löwdin) atomic orbitals, in second variation, and positive where parallel to the atom's spin.", "The dipolar part is summed over the spin density of the run without spin–orbit coupling. It leaves out each atom's field on itself, taking an atom to be all the points that lie nearest to it.", "In its projected form, r²SCAN sees the spin density only along the direction that is being tested, so a tilt of the spins away from that direction has no exchange field.", "The finest k-mesh has 9,801 points. The directions' energies are summed on it by tetrahedra, which have no smearing but converge more slowly with the k-mesh. The density, the spin and orbital moments and the elements' shares have a Gaussian smearing of 0.1 eV. The PAW data and the cutoff, of 528 eV, are the defaults of the DFT code.", "The remaining notes are on the crystal's structure and ground state.", "The Ni ions lie on a symmetry axis and, by a rough count from the net moment, may have their d level partly filled, and no run started from a Jahn–Teller distortion that alternates from ion to ion. So r²SCAN could have missed a gap that needs such a distortion, or an order of the orbitals or charges."]}, "run_times": {"this_property": ["r²SCAN single point (8 atoms, 363 k-points, spin-polarised): 32 s on 4 vCPUs (Intel Xeon).", "NumPy and SciPy, dipolar sum over the spin density: 8 s on 4 vCPUs (Intel Xeon).", "r²SCAN single point with force-theorem magnetic anisotropy, continued from the converged state, 2 runs (8 atoms, 363 k-points, spin-polarised): 4.1 min (2,904-point k-mesh for the non-self-consistent bands) and 8.1 min (9,801-point k-mesh for the non-self-consistent bands) on 4 vCPUs (Intel Xeon).", "Together these used 51 vCPU-minutes."]}}